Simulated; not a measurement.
{"what": "Decomposition of Al(MeCp)I2 in the gas", "formula": "AlC6H7I2", "abbreviations": {"MeCp": "methylcyclopentadienyl, C6H7"}, "about": "The first step by which one uncharged molecule falls into two, in the gas, which competes with atomic layer deposition. Routes of several steps, chains of radicals, reactions between molecules and those on surfaces weren't searched, and any of them can be far faster. The molecule is a precursor, a co-reactant or a possible by-product of a cycle that deposits a conductor, and may never have been made. Formulas show which atoms are joined, and no multiple bonds.", "method": {"program": "The DFT code, in Gaussian basis sets, with all electrons and scalar relativity (X2C), but for the values that are marked as in plane waves.", "search": "The learned potential OrbMol-v2 searched each species' shapes, conformers and spins. It also ranked the breaking of every bond outside a ring, and the usual eliminations, in which an atom or group moves through a ring of up to six to another that then leaves. It sought the saddles of up to six with low products. DFT followed the loss of each ligand from a metal, and what the potential found likeliest of the rest. Retro-ene steps, those that break two bonds of a ring, and most within one alkyl group weren't searched.", "structures": "The lowest few forms of each low spin, and the saddles, were relaxed in PBE0-D3(BJ), which also gave the harmonic vibrations. That used x2c-TZVPPall on C and H, and the energies' basis on other atoms.", "energies": "Single points on those structures, each with a search for lower electronic states, in x2c-TZVPPall (quadruple zeta from K on) with added diffuse functions, and with no counterpoise correction. Open shells are unrestricted, and so is a singlet where that lowers it. Each species has the spin that is lowest in ωB97M-V, which is the main method, and a saddle has the molecule's. ωB97M(2) is a double hybrid, which can fail badly for a partly filled d shell.", "CCSD(T)": "On restricted Hartree–Fock orbitals, in x2c-TZVPPall, plus MP2's change on going to x2c-QZVPPall with added diffuse functions. Hf to Hg instead have cc-pwCVTZ-PP and cc-pwCVQZ-PP, with core potentials. The valence is correlated, with any shells just under it. It isn't extrapolated to a complete basis.", "plane_waves": "Four functionals that are used on metals' surfaces are shown for comparison, and enter no rate. They are PAW single points on the same structures and spins, with 10 Å or more between periodic images, and cutoffs centred on 510 or 570 eV. RPBE has no dispersion, and optB88-vdW is close kin to rev-vdW-DF2, so their agreement shows little.", "thermal_terms": "An ideal gas of rigid rotors with unscaled harmonic vibrations, in one conformer. The entropy of modes under about 100 cm⁻¹ is damped by Grimme's formula. All the methods share these terms, and the spin–orbit shift.", "charges_and_bond_orders": "Intrinsic charges come from the DFT code's own form of intrinsic atomic orbitals, and bond orders are Wiberg–Mayer indices in similar orbitals.", "rates": "A channel with a saddle has transition-state theory's rate, with no tunnelling. One without is a rough ceiling, as no path was calculated: the equilibrium constant, times the rate at which its products would rejoin at every collision of hard spheres 5 Å across. That ceiling and kT/h cap every channel. A barrier to rejoining, a change of spin or the need to line up can make the real rate lower by powers of ten. Each is then slowed to 100 Pa of N2 by Lindemann and Hinshelwood's formula, with strong collisions and harmonic states. They're forward rates alone, and an error of 10 kJ/mol changes one 8-fold at 300 °C. The shared entropies' error can be tenfold too, and isn't in the spread."}, "check_against_measurements": "A check on 9 measured activation energies (of β-hydride elimination from alkyls of B, Al and Ga, and of the decay of SiH4, Si2H6 and GeH4) missed its marks, as only 5 gave a saddle in PBE0. With ωB97M-V added for such saddles, 9 of the same cases give one, and ωB97M-V is off by a mean of 10 kJ/mol (6.3%), and most on Si2H6, whose saddle lies under its products. Its changes between like molecules are 83% off, and too few are clear for a verdict. On 36 measured main-group bond enthalpies (nearly all to H, halogens or alkyls, and none of them to Ga or In), ωB97M-V is off by a mean of 10 kJ/mol (3.1%), and passes the marks that were set beforehand. Those had too few cases like this molecule's fastest channel to check it. Against 5 measured rates of silanes' and aluminium alkyls' eliminations at high pressure, the rates were off by a mean factor of 18.1 in ωB97M-V, 19.8 in PBE0-D3(BJ) and 86.0 in r²SCAN-D4. As free-energy barriers, in ωB97M-V, 8 differences between them of over 0.2 eV (0.68 on average) were 29% off, and 100% had the right sign. So ωB97M-V missed our pass mark (tenfold, with differences under 50% off and 85% right in sign). No transition metal's rate was checked, nor the slowing at low pressure.", "searched": {"starts_of_the_molecule": 28, "channels_ranked_by_the_learned_potential": 16, "saddles_sought": 2, "saddles_that_it_found": 2}, "channels": [{"reaction": "Al(MeCp)I2 → AlHI2 + cyclo[C(CH2)CHCHCHCH]", "how": "H moves from C to Al, in a form in which a ligand has partly or wholly let go of the metal", "products_less_the_molecule": {"enthalpy_at_298_K_kJ_per_mol": {"ωB97M-V": 213.5, "PBE0-D3(BJ)": 224.1, "r²SCAN-D4": 209.1, "ωB97M(2)": 207.7, "CCSD(T)": 196.2}, "agreement": "They agree on its sign, and span 28 kJ/mol, or 13% of ωB97M-V's.", "the_same_in_plane_waves": {"rev-vdW-DF2": 182.6, "r²SCAN+rVV10": 214.4, "optB88-vdW": 174.4, "RPBE": 145.7}, "spin–orbit_shift_within_those_kJ_per_mol (self-consistent two-component PBE0's)": 0.2, "PBE0-D3(BJ)_entropy_at_298_K_and_1_bar_J_per_mol_K": 162}, "saddle": {"notes": "It's the lowest of 16 tries with the learned potential, refined in PBE0-D3(BJ). It was followed downhill to both sides in PBE0-D3(BJ). At the saddle these bonds of the molecule are already open: Al–C (3.25 Å), Al–C (3.59 Å), Al–C (3.09 Å). So it may join an isomer of the molecule to a complex of the products. The opening's own barrier wasn't calculated, which makes the rate a ceiling for this route, and another molecule's saddle may be of another kind.", "over_the_molecule": {"enthalpy_at_298_K_kJ_per_mol": {"ωB97M-V": 218.2, "PBE0-D3(BJ)": 205.0, "r²SCAN-D4": 187.6, "ωB97M(2)": 212.6, "CCSD(T)": 205.5}, "agreement": "They agree on its sign, and span 31 kJ/mol, or 14% of ωB97M-V's.", "the_same_in_plane_waves": {"rev-vdW-DF2": 169.6, "r²SCAN+rVV10": 189.1, "optB88-vdW": 162.3, "RPBE": 173.1}, "spin–orbit_shift_within_those_kJ_per_mol (self-consistent two-component PBE0's)": 0.1, "PBE0-D3(BJ)_entropy_at_298_K_and_1_bar_J_per_mol_K": -11}, "in_PBE0-D3(BJ)": {"imaginary_wavenumber_cm⁻¹": 382, "breaking": [{"bond": "C–H", "length_Å": 1.969, "PBE0_order": 0.16}, {"bond": "Al–C", "length_Å": 2.43, "PBE0_order": 0.1}], "forming": [{"bond": "Al–H", "length_Å": 1.638, "PBE0_order": 0.62}], "atoms_Å": "Al 0.000 0.000 0.000; C -0.493 -1.583 -1.960; H -0.094 -2.588 -2.018; H -0.453 -1.574 0.008; H -1.558 -1.496 -1.792; C 0.248 -0.499 -2.365; C 1.619 -0.466 -2.773; H 2.233 -1.339 -2.937; C 2.016 0.846 -2.842; H 3.001 1.197 -3.112; C 0.942 1.673 -2.426; H 0.969 2.751 -2.371; C -0.153 0.881 -2.101; H -1.174 1.226 -2.007; I -1.774 1.332 1.171; I 2.363 0.112 0.764"}}, "ceiling_on_the_forward_rate_at_300_°C": {"log10_per_s_in_100_Pa_of_N2": {"ωB97M-V": -7.4, "PBE0-D3(BJ)": -6.2, "r²SCAN-D4": -4.7, "ωB97M(2)": -6.9, "CCSD(T)": -6.3}, "in_ωB97M-V": {"at_high_pressure": {"log10_per_s": -7.4, "Arrhenius_energy_kJ_per_mol": 222, "log10_of_the_prefactor_per_s": 12.8}, "log10_of_the_share_of_10_Pa_of_this_reactant_that_this_step_alone_would_split_at_equilibrium": -3.3}}}, {"reaction": "Al(MeCp)I2 → AlI2 + MeCp", "how": "a ligand leaves the metal", "products_less_the_molecule": {"enthalpy_at_298_K_kJ_per_mol": {"ωB97M-V": 326.8, "PBE0-D3(BJ)": 310.5, "r²SCAN-D4": 293.7, "ωB97M(2)": 326.3, "CCSD(T)": 320.8}, "agreement": "They agree on its sign, and span 33 kJ/mol, or 10% of ωB97M-V's.", "the_same_in_plane_waves": {"rev-vdW-DF2": 282.8, "r²SCAN+rVV10": 298.1, "optB88-vdW": 277.0, "RPBE": 237.5}, "spin–orbit_shift_within_those_kJ_per_mol (self-consistent two-component PBE0's)": -1.0, "PBE0-D3(BJ)_entropy_at_298_K_and_1_bar_J_per_mol_K": 191}, "ceiling_on_the_forward_rate_at_300_°C": {"log10_per_s_in_100_Pa_of_N2": {"ωB97M-V": -10.0, "PBE0-D3(BJ)": -8.5, "r²SCAN-D4": -7.0, "ωB97M(2)": -9.9, "CCSD(T)": -9.4}, "in_ωB97M-V": {"at_high_pressure": {"log10_per_s": -10.0, "Arrhenius_energy_kJ_per_mol": 326, "log10_of_the_prefactor_per_s": 19.8}, "log10_of_the_share_of_10_Pa_of_this_reactant_that_this_step_alone_would_split_at_equilibrium": -7.8}}}, {"reaction": "Al(MeCp)I2 → Al(MeCp)I + I", "how": "a ligand leaves the metal", "products_less_the_molecule": {"enthalpy_at_298_K_kJ_per_mol": {"ωB97M-V": 307.8, "PBE0-D3(BJ)": 306.9, "r²SCAN-D4": 299.4, "ωB97M(2)": 315.4, "CCSD(T)": 314.5}, "agreement": "They agree on its sign, and span 16 kJ/mol, or 5% of ωB97M-V's.", "the_same_in_plane_waves": {"rev-vdW-DF2": 289.8, "r²SCAN+rVV10": 301.0, "optB88-vdW": 288.6, "RPBE": 261.5}, "spin–orbit_shift_within_those_kJ_per_mol (self-consistent two-component PBE0's)": -32.1, "PBE0-D3(BJ)_entropy_at_298_K_and_1_bar_J_per_mol_K": 134}, "ceiling_on_the_forward_rate_at_300_°C": {"log10_per_s_in_100_Pa_of_N2": {"ωB97M-V": -11.3, "PBE0-D3(BJ)": -11.3, "r²SCAN-D4": -10.6, "ωB97M(2)": -12.0, "CCSD(T)": -11.9}, "in_ωB97M-V": {"at_high_pressure": {"log10_per_s": -11.3, "Arrhenius_energy_kJ_per_mol": 307, "log10_of_the_prefactor_per_s": 16.7}, "log10_of_the_share_of_10_Pa_of_this_reactant_that_this_step_alone_would_split_at_equilibrium": -8.5}}}], "these_channels_together": {"conditions": "10 Pa of the vapour in 100 Pa of N2. In ωB97M-V at 300 °C the fastest is Al(MeCp)I2 → AlHI2 + cyclo[C(CH2)CHCHCHCH], which has only a ceiling. It's for single molecules, with no oligomer counted.", "fastest_of_them_at_300_°C": "the same in every method", "log10_of_the_ceiling_on_the_forward_rate_per_s": {"100 °C": {"ωB97M-V": -18.3, "PBE0-D3(BJ)": -16.4, "r²SCAN-D4": -14.0, "ωB97M(2)": -17.5, "CCSD(T)": -16.5}, "200 °C": {"ωB97M-V": -11.7, "PBE0-D3(BJ)": -10.3, "r²SCAN-D4": -8.3, "ωB97M(2)": -11.1, "CCSD(T)": -10.3}, "300 °C": {"ωB97M-V": -7.4, "PBE0-D3(BJ)": -6.2, "r²SCAN-D4": -4.7, "ωB97M(2)": -6.9, "CCSD(T)": -6.3}, "400 °C": {"ωB97M-V": -4.4, "PBE0-D3(BJ)": -3.4, "r²SCAN-D4": -2.0, "ωB97M(2)": -4.0, "CCSD(T)": -3.4}}, "spread_across_methods_in_powers_of_ten": {"100 °C": 4.3, "200 °C": 3.4, "300 °C": 2.8, "400 °C": 2.4}, "°C_at_which_the_ceiling_on_the_forward_rate_reaches_0.01_per_s": {"ωB97M-V": 495, "PBE0-D3(BJ)": 455, "r²SCAN-D4": 400, "ωB97M(2)": 485, "CCSD(T)": 465}, "°C_at_which_Al(MeCp)I2 → AlHI2 + cyclo[C(CH2)CHCHCHCH]_alone_would_split_1%_of_10_Pa_of_its_reactant_at_equilibrium": {"ωB97M-V": 390, "PBE0-D3(BJ)": 420, "r²SCAN-D4": 375, "ωB97M(2)": 370, "CCSD(T)": 335}}, "species": [{"species": "Al(MeCp)I2", "spin_in_ωB97M-V": "singlet", "in_PBE0-D3(BJ)": {"ligands": [{"ligand": "MeCp", "count": 1, "distances_Å": {"Al–C": [2.202, 2.206, 2.219, 2.221, 2.251]}, "summed_bond_order": 1.12, "intrinsic_charge_e": -0.27}, {"ligand": "I", "count": 2, "distances_Å": {"Al–I": [2.521]}, "summed_bond_order": 0.97, "intrinsic_charge_e": -0.25}], "centre's_charge_e": {"intrinsic": 0.77, "Bader": 2.27}, "dipole_moment_D": 4.39, "highest_filled_level_eV": -6.8, "orbital_gap_eV": 5.43, "zero_point_energy_kJ_per_mol": 299.8, "entropy_at_298_K_J_per_mol_K": 456, "atoms_Å": "Al 0.000 0.000 0.000; C -2.055 -2.179 -1.474; H -1.607 -3.013 -0.934; H -2.930 -1.850 -0.916; H -2.389 -2.549 -2.447; C -1.086 -1.066 -1.659; C 0.322 -1.189 -1.826; H 0.874 -2.117 -1.823; C 0.867 0.103 -2.042; H 1.913 0.337 -2.155; C -0.183 1.037 -1.939; H -0.087 2.110 -2.002; C -1.387 0.314 -1.703; H -2.366 0.744 -1.553; I -1.583 -0.633 1.856; I 2.047 0.889 1.167"}}, {"species": "Al(MeCp)I", "spin_in_ωB97M-V": "doublet", "in_PBE0-D3(BJ)": {"ligands": [{"ligand": "MeCp", "count": 1, "distances_Å": {"Al–C": [2.222, 2.234, 2.245, 2.302, 2.326]}, "summed_bond_order": 1.19, "intrinsic_charge_e": -0.27}, {"ligand": "I", "count": 1, "distances_Å": {"Al–I": [2.594]}, "summed_bond_order": 0.99, "intrinsic_charge_e": -0.28}], "centre's_charge_e": {"intrinsic": 0.55, "Bader": 1.53}, "atoms_Å": "Al 0.000 0.000 0.000; C -0.438 3.061 1.135; H -1.440 3.132 0.712; H -0.401 3.694 2.025; H 0.262 3.462 0.403; C -0.098 1.656 1.496; C -1.007 0.643 1.900; H -2.078 0.758 1.966; C -0.267 -0.517 2.252; H -0.685 -1.461 2.563; C 1.090 -0.251 2.012; H 1.906 -0.948 2.125; C 1.197 1.082 1.528; H 2.110 1.588 1.253; I -0.170 1.355 -2.205"}}, {"species": "I", "spin_in_ωB97M-V": "doublet"}, {"species": "AlI2", "spin_in_ωB97M-V": "doublet", "in_PBE0-D3(BJ)": {"ligands": [{"ligand": "I", "count": 2, "distances_Å": {"Al–I": [2.493]}, "summed_bond_order": 1.17, "intrinsic_charge_e": -0.17}], "centre's_charge_e": {"intrinsic": 0.34, "Bader": 1.42}, "atoms_Å": "Al 0.000 0.000 0.000; I 1.438 1.149 1.682; I 0.292 -2.440 -0.414"}}, {"species": "MeCp", "spin_in_ωB97M-V": "doublet", "in_PBE0-D3(BJ)": {"bond_lengths_Å": {"C–H": [1.08, 1.09], "C–C": [1.35, 1.38, 1.41, 1.45, 1.46, 1.48]}, "atoms_Å": "C 0.000 0.000 0.000; H 0.446 0.921 -0.373; H -1.075 0.029 -0.204; H 0.399 -0.838 -0.580; C 0.255 -0.192 1.443; C 0.974 0.672 2.300; H 1.438 1.600 2.006; C 0.967 0.113 3.557; H 1.430 0.522 4.445; C 0.223 -1.146 3.503; H 0.053 -1.803 4.343; C -0.203 -1.323 2.229; H -0.781 -2.150 1.843"}}, {"species": "AlHI2", "spin_in_ωB97M-V": "singlet", "in_PBE0-D3(BJ)": {"ligands": [{"ligand": "H", "count": 1, "distances_Å": {"Al–H": [1.568]}, "summed_bond_order": 0.88, "intrinsic_charge_e": -0.21}, {"ligand": "I", "count": 2, "distances_Å": {"Al–I": [2.459]}, "summed_bond_order": 1.13, "intrinsic_charge_e": -0.18}], "centre's_charge_e": {"intrinsic": 0.57, "Bader": 2.17}, "atoms_Å": "Al 0.000 0.000 0.000; H -0.079 -0.419 1.509; I -1.718 1.458 -0.985; I 1.841 -0.797 -1.423"}}, {"species": "cyclo[C(CH2)CHCHCHCH]", "spin_in_ωB97M-V": "singlet", "in_PBE0-D3(BJ)": {"bond_lengths_Å": {"C–H": [1.08], "C–C": [1.34, 1.35, 1.47]}, "atoms_Å": "C 0.000 0.000 0.000; H 0.631 -0.708 0.524; H 0.177 0.136 -1.060; C -0.958 0.679 0.636; C -1.875 1.660 0.051; H -1.878 1.952 -0.988; C -2.681 2.106 1.033; H -3.470 2.838 0.933; C -2.323 1.437 2.288; H -2.811 1.609 3.237; C -1.302 0.590 2.058; H -0.804 -0.052 2.769"}}], "relaxed_again_in_plane_waves": {"method": "From the same search, relaxed in rev-vdW-DF2 with the spin held, and with vibrations by finite differences. Its entropy is harmonic, at 1 bar, with softer modes raised to 50 cm⁻¹.", "species": [{"species": "Al(MeCp)I2", "in_rev-vdW-DF2": {"spin": "singlet", "entropy_at_298_K_J_per_mol_K": 460, "wavenumbers_cm⁻¹_(imaginary_as_negative)": "-7 78 80 95 122 149 191 240 299 322 354 454 602 606 626 788 797 840 851 882 929 967 1014 1022 1037 1064 1220 1224 1331 1368 1374 1386 1434 1446 1476 2946 3005 3033 3134 3138 3148 3165"}}]}, "run_times": ["search over shapes, conformers and spins, with the learned potential OrbMol-v2, 6 runs (3 to 16 atoms): 9 to 73 s each on 4 vCPUs (AMD EPYC, Intel Xeon).", "rev-vdW-DF2 relaxations and vibrations in plane waves, in the DFT code (16 atoms): 1,472 s on 8 vCPUs (AMD EPYC).", "single points in four functionals in plane waves, in the DFT code, 9 runs (1 to 16 atoms): 67 to 297 s each on 8 vCPUs (AMD EPYC).", "PBE0-D3(BJ) relaxations and vibrations, in the DFT code, 2 runs (15 to 16 atoms): 259 to 372 s each on 8 vCPUs (AMD EPYC).", "single points in four functionals, with PBE0's charges and bond orders, in the DFT code, 3 runs (15 to 16 atoms): 114 to 193 s each on 8 vCPUs (AMD EPYC).", "survey of the ways to fall apart, with the learned potential OrbMol-v2 (16 atoms): 72 s on 4 vCPUs (AMD EPYC).", "PBE0 single points without and with spin–orbit coupling, in the DFT code, 2 runs (16 atoms): 18 to 28 s each on 8 vCPUs (AMD EPYC).", "CCSD(T) in a triple-zeta basis, and MP2 in a quadruple-zeta one, in the DFT code, 3 runs (15 to 16 atoms): 238 to 897 s each on 32 vCPUs (AMD EPYC).", "PBE0 single points without and with spin–orbit coupling, in the DFT code, 6 runs (1 to 15 atoms): 5 to 118 s each on 4 vCPUs (AMD EPYC).", "CCSD(T) in a triple-zeta basis, and MP2 in a quadruple-zeta one, in the DFT code, in which at least one calculation stopped for want of memory (15 atoms): 134 s on 16 vCPUs (AMD EPYC).", "PBE0-D3(BJ) relaxations and vibrations, in the DFT code, 5 runs (1 to 13 atoms): 8 to 327 s each on 4 vCPUs (AMD EPYC).", "single points in four functionals, with PBE0's charges and bond orders, in the DFT code, 5 runs (1 to 13 atoms): 8 to 62 s each on 4 vCPUs (AMD EPYC).", "CCSD(T) in a triple-zeta basis, and MP2 in a quadruple-zeta one, in the DFT code (1 atoms): 5 s on 4 vCPUs (AMD EPYC).", "CCSD(T) in a triple-zeta basis, and MP2 in a quadruple-zeta one, in the DFT code, 2 runs (3 to 4 atoms): 10 to 17 s each on 8 vCPUs (AMD EPYC).", "CCSD(T) in a triple-zeta basis, and MP2 in a quadruple-zeta one, in the DFT code, 2 runs (12 to 13 atoms): 19 to 173 s each on 16 vCPUs (AMD EPYC).", "search for a saddle point, with the learned potential OrbMol-v2, 2 runs (16 atoms): 172 to 240 s each on 4 vCPUs (AMD EPYC).", "PBE0-D3(BJ) saddle search and vibrations, in the DFT code (16 atoms): 1,179 s on 8 vCPUs (AMD EPYC)."]}